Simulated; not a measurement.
{"formula": "CaMn2(P2O7)2", "space_group": "P1", "property": "band gap", "method": {"name": "HSE06, without phonons or spin–orbit coupling", "program": "dft", "known_error": "In our tests on 44 magnetic insulators of 3d metals, HSE06 missed the measured gap, mostly an edge of absorption, by 0.7 eV on average, and was usually too wide."}, "notes": ["The least direct gap is taken within one spin.", "Excitations within a partly filled d shell can absorb light far below this gap.", "Coordinates of k are in the reciprocal axes of the conventional cell.", "The remaining notes are on the crystal's structure and ground state.", "r²SCAN+U can choose the wrong magnetic order, or give one to a crystal that really has none."], "values": {"band_gap_eV": 2.9, "gap_type": "indirect", "valence_top_at": "zone-boundary point k = (0.5, 0.5, 0.5)", "conduction_bottom_at": "zone-boundary point k = (0, 0, 0.5)", "least_direct_gap_eV": 3.07, "least_direct_gap_at": "Γ", "sizes_of_the_largest_moments_within_atomic_spheres_μB": {"Mn": 3.34}}, "structure": {"cell": {"a": 6.196, "b": 6.195, "c": 7.379, "alpha": 88.66, "beta": 65.09, "gamma": 82.62}, "sites": [["Ca", "1a", -0.0045, 0.0103, 0.0058], ["Mn", "1a", 0.2689, 0.4825, 0.1662], ["Mn", "1a", 0.591, 0.1831, 0.6934], ["P", "1a", 0.1314, 0.2227, 0.5827], ["P", "1a", 0.3763, 0.9732, 0.1918], ["P", "1a", 0.4753, 0.6935, 0.6807], ["P", "1a", 0.719, 0.4515, 0.2829], ["O", "1a", 0.1263, 0.4253, 0.4704], ["O", "1a", 0.2119, 0.7594, 0.7669], ["O", "1a", 0.2372, 0.7971, 0.1652], ["O", "1a", 0.265, 0.0243, 0.425], ["O", "1a", 0.2658, 0.2171, 0.717], ["O", "1a", 0.2989, 0.1729, 0.0912], ["O", "1a", 0.5457, 0.4856, 0.773], ["O", "1a", 0.568, 0.6361, 0.4466], ["O", "1a", 0.5873, 0.4378, 0.1497], ["O", "1a", 0.6197, 0.8733, 0.6885], ["O", "1a", 0.6377, 0.9122, 0.116], ["O", "1a", 0.7423, 0.2365, 0.3805], ["O", "1a", 0.8871, 0.1578, 0.7249], ["O", "1a", 0.9655, 0.5189, 0.1511]], "relaxed_in": "r²SCAN+U (U = 1.7 eV on Mn)", "starting_structure": "a calculated one from the Materials Project"}, "ground_state": {"method": "r²SCAN+U", "program": "dft", "energy_above_hull_meV_per_atom": 27, "band_gap_eV": 1.39, "magnetic_order": "ferrimagnetic"}, "notes_on_the_results": {"notes": ["Both edges belong to the spin of the positive moments.", "The remaining notes are on the crystal's structure and ground state.", "Its opposed Mn moments are equal, as in an antiferromagnet, and it counts as ferrimagnetic only because no symmetry relates their sites."]}, "run_times": {"this_property": ["HSE06 single point with band energies (21 atoms, 36 k-points, bands at 7 k-points, spin-polarised): 1.8 min on 16 vCPUs (AMD EPYC)."]}}